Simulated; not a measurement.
{"formula": "La4NBrCl4", "space_group": "C2/m", "property": "band gap", "method": {"name": "HSE06, without phonons or spin–orbit coupling", "program": "dft", "known_error": "In our tests HSE06 closed several narrow gaps, of up to 0.3 eV, and an optical one of 0.75 eV. A zero can also be false where the real crystal has a lower symmetry."}, "notes": ["The calculation keeps the crystal's symmetry, so it could miss a gap that needs orbitals or charges to order, or atoms to pair."], "caution": "The crystal's structure or ground state is in some doubt; see the notes after the results.", "structure": {"cell": {"a": 17.62, "b": 3.897, "c": 8.33, "beta": 106.94}, "sites": [["La", "4i", 0.1483, 0, 0.0893], ["La", "4i", 0.5007, 0, 0.2064], ["N", "2a", 0, 0, 0], ["Br", "2c", 0, 0, 0.5], ["Cl", "4i", 0.3288, 0, 0.1603], ["Cl", "4i", 0.3294, 0, 0.6458]], "relaxed_in": "r²SCAN+rVV10", "starting_structure": "a calculated one from the Open Quantum Materials Database"}, "values": {"band_gap_eV": 0.0}, "ground_state": {"method": "r²SCAN+rVV10", "program": "dft", "energy_above_hull_meV_per_atom": 53, "band_gap_eV": 0.0, "magnetic_order": "none"}, "notes_on_the_results": {"notes": ["The bands touch, cross or nearly do, so any gap is under 0.05 eV.", "The band edges aren't followed once the gap has closed, so how far the bands overlap or have crossed is unknown.", "The remaining notes are on the crystal's structure and ground state.", "The ground state's bands, in r²SCAN+rVV10, touch or overlap only slightly, and that functional can close a real gap."]}, "run_times": {"this_property": ["HSE06 single point with band energies (10 atoms, 80 k-points, bands at 7 k-points): 37 s on 16 vCPUs (AMD EPYC)."]}}